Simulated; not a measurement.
{"formula": "HfTiPd6", "space_group": "P4/mmm", "property": "orbital make-up of the electronic states", "method": {"name": "r²SCAN, with Löwdin's projections of the states", "program": "our DFT code", "known_error": "In our tests on 61 crystals, our DFT code and VASP agreed within 0.05 eV on a centre and 1 point on a share nine times in ten, but another choice of orbitals often changes a share by 10 to 60% of itself, and typically moves a centre by 0.1 eV, or by 0.3 for an early metal's d and 0.7 for a metal's p."}, "notes": ["Our DFT code projects the states on free atoms' orbitals, made orthogonal by Löwdin's method, and our own script averages over energy, so counts and shares are approximate.", "A shell's centre is the mean energy of the middle 80% of its filled states, over all its element's atoms, and its marks are the means around their 10% and 90% points. Its count includes its share of the bonds, so a formally empty shell has one too.", "Energies are from the Fermi level, and states are counted down to −12 eV, or −17 for Hf 5d and Ti 3d. A shell may have gaps between its marks, so its centre is a mean and needn't be a level. Weight in a distant band can pull a mark far out, and the centre too.", "Densities of states are of both spins, and are converged to about 5%, except beside narrow peaks and in dips. Those at the Fermi level are averaged over about 0.1 eV, so beside a steep edge they take in its tail.", "The rest of the states lies in shells that aren't named, such as most elements' outer s, or in no orbital, as between the atoms. Most metals' empty p shells aren't projected on, so their neighbours' counts and shares take in part of that weight.", "These states are calculated without spin–orbit coupling, which would split Hf 5d."], "caution": "The crystal's structure or ground state is in some doubt; see the notes after the results.", "values": {"filled_shells": {"Hf 5d": {"electrons_per_atom": 2.7, "centre_eV": -3.96, "lower_mark_eV": -6.0, "upper_mark_eV": -1.4}, "Ti 3d": {"electrons_per_atom": 2.6, "centre_eV": -3.06, "lower_mark_eV": -5.6, "upper_mark_eV": -0.7}, "Pd 4d": {"electrons_per_atom": 9.3, "centre_eV": -3.9, "lower_mark_eV": -5.7, "upper_mark_eV": -1.9}}, "states_at_the_fermi_level_per_eV_per_atom": 0.19, "mean_states_per_eV_per_atom_in_ranges_from_the_fermi_level": {"−1.5 to 0 eV": 0.38, "−0.3 to 0 eV": 0.12, "0 to 0.3 eV": 0.53, "0 to 1.5 eV": 1.17}, "shares_at_the_fermi_level_percent": {"Ti 3d": 64, "Pd 4d": 16, "Hf 5d": 4, "the rest": 15}, "states_at_the_fermi_level_per_eV_per_atom_of_its_element": {"Hf 5d": 0.066, "Ti 3d": 0.95, "Pd 4d": 0.04}}, "structure": {"cell": {"a": 3.939, "c": 7.874}, "sites": [["Hf", "1a", 0, 0, 0], ["Ti", "1b", 0, 0, 0.5], ["Pd", "1c", 0.5, 0.5, 0], ["Pd", "1d", 0.5, 0.5, 0.5], ["Pd", "4i", 0, 0.5, 0.2551]], "relaxed_in": "r²SCAN", "starting_structure": "a calculated one from the Alexandria database"}, "ground_state": {"method": "r²SCAN", "program": "our DFT code", "energy_above_hull_meV_per_atom": 12, "magnetic_order": "antiferromagnetic", "kind_of_order_is_decided_in_this_method": false}, "notes_on_the_results": {"notes": ["Within 1.5 eV of the Fermi level the density of states, per eV and atom and averaged over about 0.1 eV, is highest (1.78) at +0.45 eV. It stays above half of that from +0.23 to +1.28 eV. Within 1.5 eV of the Fermi level it is lowest (0.070) at −0.40 eV.", "The remaining notes are on the crystal's structure and ground state.", "The magnetic order is undecided, since the lowest states are too close to rank with confidence. DFT often gives a metal weak moments that the real one lacks, so this one's may not be real."]}, "run_times": {"this_property": ["Our DFT code, r²SCAN single point with density of states (16 atoms, 7×7×7 k-mesh, 13×13×13 k-mesh for the density of states, spin-polarised): 2.2 min on 16 vCPUs (AMD EPYC)."]}}